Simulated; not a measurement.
{"formula": "ScTi3Sb2", "space_group": "I4mm", "property": "Mössbauer parameters", "of": {"nucleus": "121Sb"}, "method": {"name": "r²SCAN", "program": "dft", "known_error": "In our tests its isomer shifts missed 16 measured ones by 0.5 mm/s on average, and its quadrupole couplings missed 83 measured ones of various elements, three of them Sb's, by 10% in the median."}, "notes": ["The parameters are for atoms at rest. Velocities are for the γ ray of 37.13 keV. The coupling is eQVzz, for the ground level's tabulated quadrupole moment Q of −543 mb (Stone, IAEA, INDC(NDS)-0833, 2021). A site's number counts its element's sites in the structure's order.", "The hyperfine field rests on the calculated magnetic order, leaves out its orbital and dipolar parts, and isn't given as a value. At Sb in Pd₂MnSb it was 15% too large (Phys. Rev. C 13, OSTI 7362589).", "The isomer shift is against InSb, from the density at the nucleus by a straight line that is fitted to the measured shifts of 16 sites. In our tests that line put InSb itself at +0.47 mm/s, and not at zero. How well it ranks similar crystals hasn't been tested.", "Spin–orbit coupling is left out, which can move the gradients at and beside Sb. In our tests it moved some heavy elements' by next to nothing, and Bi's in Bi₂Se₃ by over half.", "The gradients are those of the magnetic state, whose order, uneven filling of the orbitals or slight distortion can give a site a gradient or an asymmetry that the structure's symmetry forbids.", "The remaining notes are on the crystal's structure and ground state.", "r²SCAN can give a metal moments that are too large, or that the real one lacks, and can choose the wrong order."], "caution": "The crystal's structure or ground state is in some doubt; see the notes after the results.", "structure": {"cell": {"a": 4.008, "c": 14.993}, "sites": [["Sc", "2a", 0, 0, 0], ["Ti", "2a", 0, 0, 0.3398], ["Ti", "4b", 0, 0.5, 0.1758], ["Sb", "2a", 0, 0, 0.5351], ["Sb", "2a", 0, 0, 0.8108]], "relaxed_in": "r²SCAN", "starting_structure": "a calculated one from the Open Quantum Materials Database"}, "values": {"sites": {"Sb1": {"isomer_shift_mm_per_s": 2.15, "quadrupole_coupling_mm_per_s": -2.46, "Vzz_1e21_V_per_m2": 5.6, "asymmetry": 0, "Vzz_axis": "along c (towards a neighbouring Ti)", "contact_hyperfine_field_T": null}, "Sb2": {"isomer_shift_mm_per_s": 2.29, "quadrupole_coupling_mm_per_s": 1.97, "Vzz_1e21_V_per_m2": -4.5, "asymmetry": 0, "Vzz_axis": "along c (towards a neighbouring Sc)", "contact_hyperfine_field_T": null}}, "mean_isomer_shift_mm_per_s": 2.22}, "ground_state": {"method": "r²SCAN", "program": "dft", "energy_above_hull_meV_per_atom": 16, "magnetic_order": "ferrimagnetic", "kind_of_order_is_decided_in_this_method": false}, "notes_on_the_results": {"notes": ["At Sb1 the calculation gives a contact hyperfine field of −5.8 T, counted as positive along the crystal's net spin moment.", "At Sb2 the calculation gives a contact hyperfine field of +4.0 T, counted as positive along the crystal's net spin moment.", "By Löwdin's projections, Sb1's valence shell holds 1.53 s and 4.03 p electrons, of which the p orbital along the axis of Vzz holds 1.34 electrons, and the two across it 1.34 each on average; Sb2's valence shell holds 1.53 s and 3.95 p electrons, of which the p orbital along the axis of Vzz holds 1.35 electrons, and the two across it 1.30 each on average. These counts move charge from anions to cations, so they compare only between sites with like neighbours, and to about 0.03 electron. In our tests an imbalance of under 0.2 electron followed the gradient poorly. In a few test crystals an s electron was worth about −19 mm/s of shift, and a p electron +1.", "The remaining notes are on the crystal's structure and ground state.", "The magnetic order is undecided, since the lowest states are too close to rank with confidence."]}, "run_times": {"this_property": ["r²SCAN single point with electric field gradients, 2 runs (6 atoms, spin-polarised): 88 s (1,728 k-points) and 1.9 min (3,200 k-points) on 16 vCPUs (AMD EPYC).", "r²SCAN single point (6 atoms, 800 k-points, spin-polarised): 2.2 min on 4 vCPUs (AMD EPYC).", "Together these used 63 vCPU-minutes."]}}